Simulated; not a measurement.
{"series": "The ions of M(CO)2(NO), in the gas", "what_changes": "the central atom, M", "about": "These values are gathered from the members' own records, and the series may have further members that aren't given here. A pair of members is compared in the methods that have both. The methods disagree on it if two put it in opposite orders, each by more than any stated margin, and it's otherwise too close to tell if one is within that margin. Signs are counted likewise. A percentage is null where the mean size is within the margin. Agreement between methods doesn't show that they're right.", "quantities": [{"quantity": "the vertical ionisation energy, in eV", "methods_and_checks": ["Single points in PySCF, in a triple-zeta basis with diffuse functions (quadruple zeta for CCSD(T)), on ωB97X-D3(BJ) structures, with a shared spin–orbit shift and, unless the value is vertical, zero-point energy. A member may never have been made. The check that follows covers only the members that are marked as within it. On 24 measured vertical ionisation energies of transition metals' compounds (d⁰ and d¹⁰ halides and oxides, metallocenes and two carbonyls), ωB97M-V is off by a mean of 0.22 eV (2.3%), which passes the limit of 5% that was set beforehand, as do its trends."], "members": [{"member": "Mo(CO)2(NO)", "note": "The double hybrid lies 0.67 eV outside the other functionals' range for this value. Either side may be wrong, as where one determinant describes a species badly. In the reference determinant of CCSD(T), Mo(CO)2(NO) is a mixture of spins (⟨S²⟩ is 0.92, against 0.75 for a pure doublet), which makes CCSD(T) and B2GP-PLYP-D3(BJ) less sure.", "ωB97M-V": 7.04, "PBE0-D3(BJ)": 7.21, "r²SCAN-D4": 7.21, "B2GP-PLYP-D3(BJ)": 6.37, "CCSD(T)": 6.96}, {"member": "W(CO)2(NO)", "note": "In the reference determinant of B2GP-PLYP-D3(BJ), W(CO)2(NO) is a mixture of spins (⟨S²⟩ is 0.92, against 0.75 for a pure doublet), which makes B2GP-PLYP-D3(BJ) less sure.", "ωB97M-V": 7.21, "PBE0-D3(BJ)": 7.37, "r²SCAN-D4": 7.36, "B2GP-PLYP-D3(BJ)": 6.96, "CCSD(T)": 7.14}, {"member": "Fe(CO)2(NO)", "note": "In ωB97M-V, Fe(CO)2(NO)⁺ at the neutral's structure is a mixture of spins (⟨S²⟩ is 2.86, against 2.00 for a pure triplet), and no energy is corrected for that. In ωB97M-V, Fe(CO)2(NO) is a mixture of spins (⟨S²⟩ is 1.94, against 0.75 for a pure doublet), and no energy is corrected for that.", "ωB97M-V": 7.64, "PBE0-D3(BJ)": 7.79, "r²SCAN-D4": 8.0, "B2GP-PLYP-D3(BJ)": 7.72, "CCSD(T)": 7.63}, {"member": "Co(CO)2(NO)", "note": "It's within the check. In ωB97M-V, Co(CO)2(NO)⁺ at the neutral's structure is a mixture of spins (⟨S²⟩ is 1.33, against 0.75 for a pure doublet), and no energy is corrected for that. In ωB97M-V, Co(CO)2(NO) is a mixture of spins (⟨S²⟩ is 1.17, against 0.00 for a pure singlet), and no energy is corrected for that.", "ωB97M-V": 7.85, "PBE0-D3(BJ)": 8.01, "r²SCAN-D4": 8.28, "B2GP-PLYP-D3(BJ)": 7.68, "CCSD(T)": 7.91}, {"member": "Rh(CO)2(NO)", "note": "In the reference determinant of CCSD(T), Rh(CO)2(NO)⁺ at the neutral's structure is a mixture of spins (⟨S²⟩ is 1.02, against 0.75 for a pure doublet), which makes CCSD(T) and B2GP-PLYP-D3(BJ) less sure.", "ωB97M-V": 8.6, "PBE0-D3(BJ)": 8.74, "r²SCAN-D4": 8.9, "B2GP-PLYP-D3(BJ)": 9.47, "CCSD(T)": 8.9}, {"member": "Ir(CO)2(NO)", "note": "In the reference determinant of B2GP-PLYP-D3(BJ), Ir(CO)2(NO)⁺ at the neutral's structure is a mixture of spins (⟨S²⟩ is 0.92, against 0.75 for a pure doublet), which makes B2GP-PLYP-D3(BJ) less sure.", "ωB97M-V": 8.86, "PBE0-D3(BJ)": 9.03, "r²SCAN-D4": 9.13, "B2GP-PLYP-D3(BJ)": 9.38, "CCSD(T)": 9.1}], "agreement": {"margin": 0.05, "all methods": {"on_each_member's_sign": {"agree": 6, "disagree": 0}, "on_each_pair's_order": {"agree": 13, "disagree": 1, "too_close_to_tell": 1}}, "PBE0-D3(BJ) against ωB97M-V": {"on_each_member's_sign": {"agree": 6, "disagree": 0}, "on_each_pair's_order": {"agree": 15, "disagree": 0}, "mean_difference": 0.158, "mean_absolute_difference_as_percent_of_the_mean_size": 2.0, "mean_absolute_difference_in_changes_between_members_as_percent_of_their_mean_size": 1.6}, "r²SCAN-D4 against ωB97M-V": {"on_each_member's_sign": {"agree": 6, "disagree": 0}, "on_each_pair's_order": {"agree": 15, "disagree": 0}, "mean_difference": 0.28, "mean_absolute_difference_as_percent_of_the_mean_size": 3.6, "mean_absolute_difference_in_changes_between_members_as_percent_of_their_mean_size": 14.8}, "B2GP-PLYP-D3(BJ) against ωB97M-V": {"on_each_member's_sign": {"agree": 6, "disagree": 0}, "on_each_pair's_order": {"agree": 13, "disagree": 1, "too_close_to_tell": 1}, "mean_difference": 0.0633, "mean_absolute_difference_as_percent_of_the_mean_size": 5.4, "mean_absolute_difference_in_changes_between_members_as_percent_of_their_mean_size": 76.1}, "CCSD(T) against ωB97M-V": {"on_each_member's_sign": {"agree": 6, "disagree": 0}, "on_each_pair's_order": {"agree": 15, "disagree": 0}, "mean_difference": 0.0733, "mean_absolute_difference_as_percent_of_the_mean_size": 1.6, "mean_absolute_difference_in_changes_between_members_as_percent_of_their_mean_size": 21.5}}}, {"quantity": "the adiabatic ionisation energy, in eV", "methods_and_checks": ["Single points in PySCF, in a triple-zeta basis with diffuse functions (quadruple zeta for CCSD(T)), on ωB97X-D3(BJ) structures, with a shared spin–orbit shift and, unless the value is vertical, zero-point energy. A member may never have been made. Each ion has the lowest form that any start reached. Other isomers weren't searched for, and may lie lower. The check that follows covers only the members that are marked as within it. On 23 measured adiabatic ionisation energies of transition metals' compounds (small oxides, carbonyls, Cp compounds and three monofluorides), ωB97M-V is off by a mean of 0.22 eV (2.9%), which passes the limit of 5% that was set beforehand, as do its trends."], "members": [{"member": "Mo(CO)2(NO)", "note": "In the reference determinant of CCSD(T), Mo(CO)2(NO) is a mixture of spins (⟨S²⟩ is 0.92, against 0.75 for a pure doublet), which makes CCSD(T) and B2GP-PLYP-D3(BJ) less sure.", "ωB97M-V": 6.55, "PBE0-D3(BJ)": 6.79, "r²SCAN-D4": 6.9, "B2GP-PLYP-D3(BJ)": 6.04, "CCSD(T)": 6.62}, {"member": "W(CO)2(NO)", "note": "In the reference determinant of B2GP-PLYP-D3(BJ), W(CO)2(NO) is a mixture of spins (⟨S²⟩ is 0.92, against 0.75 for a pure doublet), which makes B2GP-PLYP-D3(BJ) less sure.", "ωB97M-V": 6.78, "PBE0-D3(BJ)": 6.98, "r²SCAN-D4": 7.08, "B2GP-PLYP-D3(BJ)": 6.65, "CCSD(T)": 6.82}, {"member": "Fe(CO)2(NO)", "note": "In ωB97M-V, Fe(CO)2(NO) is a mixture of spins (⟨S²⟩ is 1.94, against 0.75 for a pure doublet), and no energy is corrected for that. In ωB97M-V, Fe(CO)2(NO)⁺ is a mixture of spins (⟨S²⟩ is 2.94, against 2.00 for a pure triplet), and no energy is corrected for that.", "ωB97M-V": 7.09, "PBE0-D3(BJ)": 7.28, "r²SCAN-D4": 7.69, "B2GP-PLYP-D3(BJ)": 7.19, "CCSD(T)": 7.2}, {"member": "Co(CO)2(NO)", "note": "ωB97M-V is 0.42 eV from CCSD(T) for this value, so the main value is unsure. In ωB97M-V, Co(CO)2(NO) is a mixture of spins (⟨S²⟩ is 1.17, against 0.00 for a pure singlet), and no energy is corrected for that. Its own record has more doubts.", "ωB97M-V": 7.26, "PBE0-D3(BJ)": 7.57, "r²SCAN-D4": 8.1, "B2GP-PLYP-D3(BJ)": 7.3, "CCSD(T)": 7.68}, {"member": "Rh(CO)2(NO)", "note": "ωB97M-V is 0.53 eV from CCSD(T) for this value, so the main value is unsure. CCSD(T) is unsure, since its triples move it by 0.62 eV for this value.", "ωB97M-V": 7.91, "PBE0-D3(BJ)": 8.17, "r²SCAN-D4": 8.43, "B2GP-PLYP-D3(BJ)": 8.76, "CCSD(T)": 8.43}, {"member": "Ir(CO)2(NO)", "ωB97M-V": 8.38, "PBE0-D3(BJ)": 8.57, "r²SCAN-D4": 8.73, "B2GP-PLYP-D3(BJ)": 8.89, "CCSD(T)": 8.69}], "agreement": {"margin": 0.05, "all methods": {"on_each_member's_sign": {"agree": 6, "disagree": 0}, "on_each_pair's_order": {"agree": 15, "disagree": 0}}, "PBE0-D3(BJ) against ωB97M-V": {"on_each_member's_sign": {"agree": 6, "disagree": 0}, "on_each_pair's_order": {"agree": 15, "disagree": 0}, "mean_difference": 0.232, "mean_absolute_difference_as_percent_of_the_mean_size": 3.2, "mean_absolute_difference_in_changes_between_members_as_percent_of_their_mean_size": 6.7}, "r²SCAN-D4 against ωB97M-V": {"on_each_member's_sign": {"agree": 6, "disagree": 0}, "on_each_pair's_order": {"agree": 15, "disagree": 0}, "mean_difference": 0.493, "mean_absolute_difference_as_percent_of_the_mean_size": 6.7, "mean_absolute_difference_in_changes_between_members_as_percent_of_their_mean_size": 28.5}, "B2GP-PLYP-D3(BJ) against ωB97M-V": {"on_each_member's_sign": {"agree": 6, "disagree": 0}, "on_each_pair's_order": {"agree": 15, "disagree": 0}, "mean_difference": 0.143, "mean_absolute_difference_as_percent_of_the_mean_size": 4.9, "mean_absolute_difference_in_changes_between_members_as_percent_of_their_mean_size": 69.1}, "CCSD(T) against ωB97M-V": {"on_each_member's_sign": {"agree": 6, "disagree": 0}, "on_each_pair's_order": {"agree": 15, "disagree": 0}, "mean_difference": 0.245, "mean_absolute_difference_as_percent_of_the_mean_size": 3.3, "mean_absolute_difference_in_changes_between_members_as_percent_of_their_mean_size": 28.7}}}, {"quantity": "the adiabatic electron affinity, in eV", "methods_and_checks": ["Single points in PySCF, in a triple-zeta basis with diffuse functions (quadruple zeta for CCSD(T)), on ωB97X-D3(BJ) structures, with a shared spin–orbit shift and, unless the value is vertical, zero-point energy. A member may never have been made. Each ion has the lowest form that any start reached. Other isomers weren't searched for, and may lie lower. The check that follows covers only the members that are marked as within it. On 36 measured adiabatic electron affinities of transition metals' compounds (mostly oxides and carbonyls, with only two halides), ωB97M-V is off by a mean of 0.20 eV (9.8%), which passes the limit of 12% that was set beforehand, as do its trends."], "members": [{"member": "Mo(CO)2(NO)", "note": "ωB97M-V is 0.36 eV from CCSD(T) for this value, so the main value is unsure. The double hybrid lies 0.81 eV outside the other functionals' range for this value. Either side may be wrong, as where one determinant describes a species badly. Its own record has more doubts.", "ωB97M-V": 1.57, "PBE0-D3(BJ)": 1.66, "r²SCAN-D4": 1.72, "B2GP-PLYP-D3(BJ)": 2.53, "CCSD(T)": 1.93}, {"member": "W(CO)2(NO)", "note": "The methods disagree on the spin of W(CO)2(NO)⁻: the triplet is lower in B2GP-PLYP-D3(BJ), by up to 0.10 eV. The relaxed W(CO)2(NO)⁻ is taken as the singlet in every method. In the reference determinant of B2GP-PLYP-D3(BJ), W(CO)2(NO) is a mixture of spins (⟨S²⟩ is 0.92, against 0.75 for a pure doublet), which makes B2GP-PLYP-D3(BJ) less sure. Its own record has more doubts.", "ωB97M-V": 1.83, "PBE0-D3(BJ)": 1.89, "r²SCAN-D4": 1.96, "B2GP-PLYP-D3(BJ)": 1.62, "CCSD(T)": 1.96}, {"member": "Fe(CO)2(NO)", "note": "The methods disagree on the spin of Fe(CO)2(NO)⁻: the triplet is lower in r²SCAN-D4, by up to 0.06 eV. The relaxed Fe(CO)2(NO)⁻ is taken as the singlet in every method. In ωB97M-V, Fe(CO)2(NO) is a mixture of spins (⟨S²⟩ is 1.94, against 0.75 for a pure doublet), and no energy is corrected for that. Its own record has more doubts.", "ωB97M-V": 1.66, "PBE0-D3(BJ)": 1.83, "r²SCAN-D4": 2.02, "B2GP-PLYP-D3(BJ)": 1.9, "CCSD(T)": 1.84}, {"member": "Co(CO)2(NO)", "note": "In ωB97M-V, Co(CO)2(NO) is a mixture of spins (⟨S²⟩ is 1.17, against 0.00 for a pure singlet), and no energy is corrected for that. In ωB97M-V, Co(CO)2(NO)⁻ is a mixture of spins (⟨S²⟩ is 1.39, against 0.75 for a pure doublet), and no energy is corrected for that.", "ωB97M-V": 1.56, "PBE0-D3(BJ)": 1.77, "r²SCAN-D4": 2.05, "B2GP-PLYP-D3(BJ)": 1.67, "CCSD(T)": 1.84}, {"member": "Rh(CO)2(NO)", "note": "In the reference determinant of CCSD(T), Rh(CO)2(NO)⁻ is a mixture of spins (⟨S²⟩ is 1.09, against 0.75 for a pure doublet), which makes CCSD(T) and B2GP-PLYP-D3(BJ) less sure.", "ωB97M-V": 1.85, "PBE0-D3(BJ)": 2.01, "r²SCAN-D4": 2.1, "B2GP-PLYP-D3(BJ)": 1.54, "CCSD(T)": 1.74}, {"member": "Ir(CO)2(NO)", "note": "In the reference determinant of B2GP-PLYP-D3(BJ), Ir(CO)2(NO)⁻ is a mixture of spins (⟨S²⟩ is 1.06, against 0.75 for a pure doublet), which makes B2GP-PLYP-D3(BJ) less sure.", "ωB97M-V": 2.13, "PBE0-D3(BJ)": 2.26, "r²SCAN-D4": 2.33, "B2GP-PLYP-D3(BJ)": 1.96, "CCSD(T)": 2.1}], "agreement": {"margin": 0.05, "all methods": {"on_each_member's_sign": {"agree": 6, "disagree": 0}, "on_each_pair's_order": {"agree": 4, "disagree": 10, "too_close_to_tell": 1}}, "PBE0-D3(BJ) against ωB97M-V": {"on_each_member's_sign": {"agree": 6, "disagree": 0}, "on_each_pair's_order": {"agree": 13, "disagree": 0, "too_close_to_tell": 2}, "mean_difference": 0.137, "mean_absolute_difference_as_percent_of_the_mean_size": 7.7, "mean_absolute_difference_in_changes_between_members_as_percent_of_their_mean_size": 26.4}, "r²SCAN-D4 against ωB97M-V": {"on_each_member's_sign": {"agree": 6, "disagree": 0}, "on_each_pair's_order": {"agree": 9, "disagree": 2, "too_close_to_tell": 4}, "mean_difference": 0.263, "mean_absolute_difference_as_percent_of_the_mean_size": 14.9, "mean_absolute_difference_in_changes_between_members_as_percent_of_their_mean_size": 64.2}, "B2GP-PLYP-D3(BJ) against ωB97M-V": {"on_each_member's_sign": {"agree": 6, "disagree": 0}, "on_each_pair's_order": {"agree": 5, "disagree": 7, "too_close_to_tell": 3}, "mean_difference": 0.103, "mean_absolute_difference_as_percent_of_the_mean_size": 18.9, "mean_absolute_difference_in_changes_between_members_as_percent_of_their_mean_size": 206.7}, "CCSD(T) against ωB97M-V": {"on_each_member's_sign": {"agree": 6, "disagree": 0}, "on_each_pair's_order": {"agree": 7, "disagree": 4, "too_close_to_tell": 4}, "mean_difference": 0.135, "mean_absolute_difference_as_percent_of_the_mean_size": 10.3, "mean_absolute_difference_in_changes_between_members_as_percent_of_their_mean_size": 86.3}}}, {"quantity": "the peak of the total cross section for ionisation by electrons, in Å²", "methods_and_checks": ["The binary-encounter-Bethe (BEB) model, on PySCF's Hartree–Fock orbitals with its threshold moved to DFT's ionisation energy, or on G₀W₀'s levels from ωB97X-D3(BJ). Both have core potentials beyond Ne. On 1 measured peak cross section of a transition metal's compound, BEB on Hartree–Fock's levels is off by 0.30 Å² (2.0%), but that is too few to judge."], "members": [{"member": "Mo(CO)2(NO)", "note": "In the reference determinant of CCSD(T), Mo(CO)2(NO) is a mixture of spins (⟨S²⟩ is 0.92, against 0.75 for a pure doublet), which makes CCSD(T) and B2GP-PLYP-D3(BJ) less sure.", "BEB on Hartree–Fock's levels": 13.1, "BEB on G₀W₀'s levels": 16.0}, {"member": "W(CO)2(NO)", "note": "In the reference determinant of B2GP-PLYP-D3(BJ), W(CO)2(NO) is a mixture of spins (⟨S²⟩ is 0.92, against 0.75 for a pure doublet), which makes B2GP-PLYP-D3(BJ) less sure.", "BEB on Hartree–Fock's levels": 13.3, "BEB on G₀W₀'s levels": 16.2}, {"member": "Fe(CO)2(NO)", "note": "In ωB97M-V, Fe(CO)2(NO) is a mixture of spins (⟨S²⟩ is 1.94, against 0.75 for a pure doublet), and no energy is corrected for that.", "BEB on Hartree–Fock's levels": 10.4, "BEB on G₀W₀'s levels": 13.4}, {"member": "Co(CO)2(NO)", "note": "In ωB97M-V, Co(CO)2(NO) is a mixture of spins (⟨S²⟩ is 1.17, against 0.00 for a pure singlet), and no energy is corrected for that.", "BEB on Hartree–Fock's levels": 10.8, "BEB on G₀W₀'s levels": 13.2}, {"member": "Rh(CO)2(NO)", "BEB on Hartree–Fock's levels": 13.0, "BEB on G₀W₀'s levels": 15.6}, {"member": "Ir(CO)2(NO)", "BEB on Hartree–Fock's levels": 13.3, "BEB on G₀W₀'s levels": 15.8}], "agreement": {"BEB on G₀W₀'s levels against BEB on Hartree–Fock's levels": {"on_each_member's_sign": {"agree": 6, "disagree": 0}, "on_each_pair's_order": {"agree": 12, "disagree": 2, "too_close_to_tell": 1}, "mean_difference": 2.72, "mean_absolute_difference_as_percent_of_the_mean_size": 22.1, "mean_absolute_difference_in_changes_between_members_as_percent_of_their_mean_size": 20.4}}}, {"quantity": "the mean static electronic polarisability, in Å³", "methods_and_checks": ["ωB97M-V without its VV10 term, in PySCF, with all electrons in x2c-TZVPPall and diffuse functions. The polarisability is the electronic part alone, from the dipole in small static fields. The check that follows covers only the members that are marked as within it. On 16 measured polarisabilities (of hydrides, halides, three metallocenes and OsO4), ωB97M-V is off by a mean of 0.31 Å³ (3.6%), which passes the limit of 6% that was set beforehand, as do its trends."], "members": [{"member": "Mo(CO)2(NO)", "note": "In the reference determinant of CCSD(T), Mo(CO)2(NO) is a mixture of spins (⟨S²⟩ is 0.92, against 0.75 for a pure doublet), which makes CCSD(T) and B2GP-PLYP-D3(BJ) less sure.", "ωB97M-V": 14.2}, {"member": "W(CO)2(NO)", "note": "It has no value, since the dipole didn't change linearly with the field. In the reference determinant of B2GP-PLYP-D3(BJ), W(CO)2(NO) is a mixture of spins (⟨S²⟩ is 0.92, against 0.75 for a pure doublet), which makes B2GP-PLYP-D3(BJ) less sure."}, {"member": "Fe(CO)2(NO)", "note": "In ωB97M-V, Fe(CO)2(NO) is a mixture of spins (⟨S²⟩ is 1.94, against 0.75 for a pure doublet), and no energy is corrected for that.", "ωB97M-V": 12.5}, {"member": "Co(CO)2(NO)", "note": "In ωB97M-V, Co(CO)2(NO) is a mixture of spins (⟨S²⟩ is 1.17, against 0.00 for a pure singlet), and no energy is corrected for that.", "ωB97M-V": 11.7}, {"member": "Rh(CO)2(NO)", "ωB97M-V": 12.8}, {"member": "Ir(CO)2(NO)", "ωB97M-V": 13.2}]}]}